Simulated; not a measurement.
{"formula": "Sr2YSbO6", "space_group": "P2_1/c", "property": "point defect", "of": {"defect": "F on O's site", "site": ["O", "4e", 0.1893, 0.0201, 0.2651]}, "method": {"name": "HSE06 supercell at one k-point, with the atoms held where r²SCAN left them after a search in PBEsol, and corrected for its size", "program": "VASP 6.6.1, with our DFT code for the band gap and the permittivities, and pydefect 0.10.1 for the correction"}, "notes": ["VASP then ran HSE06 on three of the defect's structures and on the perfect cell, with the atoms held. Those are the states that were stable in r²SCAN or might become so, and the hybrid hasn't tested any other charge. The valence-band top is the perfect cell's highest level, moved by r²SCAN's step from its k-point to the true top, and the gap of 5.8 eV is HSE06's by our DFT code. These values leave out spin–orbit coupling, which hardly changes the ground state's gap.", "Only the nearest neighbours are listed, so longer bonds may be left out.", "The remaining notes are on the crystal's structure and ground state.", "The gap in r²SCAN is typically 20 to 30% too narrow, by our tests."], "caution": "Some of these results are doubtful; see the notes after them.", "structure": {"cell": {"a": 5.814, "b": 5.865, "c": 10.07, "beta": 125.03}, "sites": [["Sr", "4e", 0.2583, 0.0328, 0.7505], ["Y", "2a", 0, 0, 0], ["Sb", "2d", 0.5, 0, 0.5], ["O", "4e", 0.1893, 0.0201, 0.2651], ["O", "4e", 0.2683, 0.7008, 0.039], ["O", "4e", 0.3438, 0.228, 0.0414]], "relaxed_in": "r²SCAN", "starting_structure": "a calculated one from the Materials Project"}, "values": {"host_band_gap_eV": 5.77, "stable_charges": [1, -1], "transition_levels": [{"charges": "+1/-1", "above_valence_band_eV": 4.26, "below_conduction_band_eV": 1.51}]}, "ground_state": {"method": "r²SCAN", "program": "our DFT code", "energy_above_hull_meV_per_atom": 0, "magnetic_order": "none"}, "notes_on_the_results": {"notes": ["Charges from +1 to −1 were calculated, in a supercell of 80 atoms whose images lie 11.6 Å apart. There, at one mean-value k-point, away from Γ, VASP relaxed 13 defect structures with PBEsol, and then, with r²SCAN, the best at each charge that the defect held. A relaxation stops, often at its first step in the second functional, once it is predicted to gain under 4 meV more in the first or 8 meV in the second, and that gain is counted. One that runs out of steps may have up to 50 meV left. The size correction (after Kumagai and Oba) uses a static permittivity of 15.4 to 17.5 by axis. Of three sites it is on the one that is lowest at a charge of +1, by 0.02 and 0.06 eV in PBEsol. Its other charges were started only there, and on another site its levels may differ.", "As the Fermi level rises through the gap, the defect's charge goes from +1 to −1. (+1/−1) lies 4.26 eV above the valence-band top and 1.51 eV below the conduction-band bottom. It takes more than one electron at once (negative U), and there the charge 0 lies 0.29 eV higher.", "Counting from the valence-band top, the study from r²SCAN's energies, in the same gap, has (+1/−1) at 4.29 eV.", "At a charge of +1, it has 1 Sb at 2.19 Å, 1 Y at 2.32 Å and 2 Sr at 2.54 to 2.74 Å, where O had 1 Sb at 1.99 Å, 1 Y at 2.23 Å and 2 Sr at 2.53 to 2.67 Å. At a charge of −1, it has 1 Y at 2.16 Å, 2 Sr at 2.33 to 2.46 Å and 1 O at 2.57 Å, where O had 1 Sb at 1.99 Å, 1 Y at 2.23 Å and 2 Sr at 2.53 to 2.67 Å (of which 1 Sb is now 2.70 Å away), and lies 0.9 Å off the site.", "HSE06 often makes so wide a gap too narrow, by a few tenths of an eV or, in the widest, by over 2 eV, so levels may lie further from one edge or both than is given, and one just inside the true gap may be missed.", "The remaining notes are on the crystal's structure and ground state.", "Learned potentials relaxed some other structures of this formula and put them higher, and DFT didn't calculate them, so one may still be lower."], "on_the_method": {"known_error": "Twenty donors' levels were 0.13 eV from measured ones on average, but the eight deeper than 0.1 eV were 0.3 off and the worst 1.2."}}, "run_times": {"this_property": ["Our DFT code, r²SCAN single point (20 atoms, 36 k-points): 12 s on 4 vCPUs (AMD EPYC).", "Our DFT code, HSE06 single point with band energies (20 atoms, 24 k-points, bands at 4 k-points): 97 s on 16 vCPUs (AMD EPYC).", "Our DFT code, r²SCAN single point with band energies (20 atoms, 64 k-points, bands at 4 k-points): 16 s on 4 vCPUs (AMD EPYC).", "Our DFT code, r²SCAN DFPT Γ-point phonons, permittivity and Born charges with their ground state (20 atoms, 36 k-points, further k-points of its own for the field's response): 40 s on 16 vCPUs (AMD EPYC).", "pydefect, finite-size charge corrections, 14 runs: 2 to 4 s each on 4 vCPUs, summing to 41 s.", "Its runs, timed or not, include those on the perfect crystal, and the semilocal search for the defect's structures."]}}